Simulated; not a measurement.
{"what": "The passage of one Mg atom through graphene with a single C vacancy.", "series": ["Metals through graphene with a single C vacancy (the metal changes)", "Mg through openings in graphene (the opening changes)"], "method": "Plane-wave PAW DFT in our DFT code, with a smooth cutoff about 390 eV, Gaussian smearing of 0.05 eV, a dipole correction and a search for lower electronic states at each minimum and top. Structures, and every value that names no other method, are from r²SCAN+rVV10 on a shifted 2×2 k-mesh, at its own lattice constant. The values of HSE06+rVV10, rev-vdW-DF2, RPBE are single points at those structures, and not their own minima or saddles. HSE06's rVV10 has our DFT code's own fitted damping. RPBE has no dispersion. Each value under energies includes the change that r²SCAN+rVV10 gave on a shifted 4×4 k-mesh. The periodic cell is neutral, with one guest, and the sheet free-standing, with no substrate, metal film or field. Energies are static, with no zero-point or thermal terms, and with collinear spin and no spin–orbit coupling.", "search": "The learned potential PET-MAD-S 1.6 proposed the structures: it dropped the atom on up to ten spots of each face (or of one, where they're alike) and put it at 16 random places in the sheet, all within 2.3 Å of the defect's middle, and relaxed 15 ways through, of which 1 had its minima relaxed in DFT. The minima and tops given here were then relaxed in r²SCAN+rVV10, with every atom free and the cell fixed, the tops by a climbing elastic band. The atom was also dropped into the widest channel in r²SCAN+rVV10 itself. The path is the lowest over all those hops, which may be joined through copies by symmetry. Hops that looked far lower than the highest weren't climbed. No path was tried on which the atom stays behind in place of one of the sheet's, so a lower route may exist. The landings and the path were chosen on the coarser k-mesh. In choosing the deepest minimum, one more within 0.15 eV of the lowest was also compared on the finer one.", "lab_check": "The barriers are unchecked, as we found no measured one for a metal's passage through a known opening. Against related measurements, mostly on supported sheets or bulk crystals, r²SCAN+rVV10 missed two of our marks. Taking a top under the free atom's energy plus 0.3 eV as passable, it gave 4 of 5 reported outcomes (3 of them inferred with DFT's help), but not the only one that was blocked, Au at bilayer silica. For K on graphene it gave a binding 46% (0.46 eV) stronger, and a height just over 7% lower, than those on graphite, against marks of 25% and 7%. It met our marks on 6 bond lengths in graphene's holes (1.2% off on average; 4 are EXAFS fits of N-doped carbon powders) and on adatoms' sites and magnetism (5 of 6 right, but not Co's site).", "known_errors": "The search can miss a lower path or minimum. A second one, with other random starts and twice the effort, moved 5 of 58 random cases' barriers by over 0.1 eV: one down by 0.4 eV (53%), and four up by 8 to 14%. Another learned potential led DFT to a barrier over 0.1 eV lower in 2 of 27 (by 4 to 5%), and to such a deeper minimum in 1 of 28 (by 7% of its binding). Cells about twice as large moved 10 barriers by 0.05 eV on average (1.5% of their mean, but 45% of the smallest), and their binding energies by up to 7%, though the cases that depend most on the k-mesh weren't among them. In 4 cases VASP, on the same structures, differed by up to 0.02 eV in the barrier (at most 8%) and up to 0.13 eV in the binding energy (29% of that one).", "definitions": "A minimum counts if the guest has pulled none of the sheet's atoms from its place and lies within 3.1 Å of the defect's axis, or else only where no other was found. A landing is the lowest such one that an atom dropped from that side relaxed into, which can lie within the sheet, or at which the proposed paths stopped at over 0.5 Å from the middle on that side, if the way from there has the same top. A barrier is the path's top over that landing, so it leaves out the energy to get away again afterwards. The binding energy is the free atom's and the empty sheet's, less that of the deepest minimum that counts, which needn't lie on the path. A height is over the sheet's middle plane, as that lies about the atom. The solid metal is hcp Mg.", "empty_sheet": {"cell": "C71", "unstrained_lattice_constant_A": 2.455, "faces_are_alike": true, "widest_straight_channel_radius_to_the_nuclei_A": 1.4, "buckling_A": 0.01, "cell_moment_muB": {"r²SCAN+rVV10": 2.0, "HSE06+rVV10": 2.0, "rev-vdW-DF2": 1.86, "RPBE": 1.96}, "work_function_of_the_upper_face_eV": 4.51, "about": "This is the lowest form that was found from starts near the plain cut. One whose atoms have hopped to other sites could be lower.", "largest_move_as_the_opening_relaxed_A": 0.2}, "free_atom_moment_muB": {"r²SCAN+rVV10": 0.0, "HSE06+rVV10": 0.0, "rev-vdW-DF2": 0.0, "RPBE": 0.0}, "energies": {"barrier_from_above_eV": {"r²SCAN+rVV10": 2.81, "HSE06+rVV10": 2.92, "rev-vdW-DF2": 2.78, "RPBE": 2.7}, "binding_energy_eV": {"r²SCAN+rVV10": 2.04, "HSE06+rVV10": 1.96, "rev-vdW-DF2": 1.68, "RPBE": 1.23}, "top_over_the_free_atom_eV": {"r²SCAN+rVV10": 0.78, "HSE06+rVV10": 0.95, "rev-vdW-DF2": 1.1, "RPBE": 1.48}, "deepest_minimum_over_the_solid_metal_eV": {"r²SCAN+rVV10": -0.23}, "top_over_the_solid_metal_eV": {"r²SCAN+rVV10": 2.59}, "deepest_minimum_over_an_adatom_on_the_perfect_sheet_eV": {"r²SCAN+rVV10": -1.9, "HSE06+rVV10": -1.79, "rev-vdW-DF2": -1.52, "RPBE": -1.28}, "top_over_an_adatom_on_the_perfect_sheet_eV": {"r²SCAN+rVV10": 0.92, "HSE06+rVV10": 1.12, "rev-vdW-DF2": 1.26, "RPBE": 1.42}}, "agreement": {"barrier_from_above": "The 4 functionals span 0.22 eV (8% of r²SCAN+rVV10's value), and agree on the sign.", "binding_energy": "The 4 functionals span 0.81 eV (40% of r²SCAN+rVV10's value), and agree on the sign.", "top_over_the_free_atom": "The 4 functionals span 0.70 eV (90% of r²SCAN+rVV10's value), and agree on the sign."}, "rates": {"about": "log₁₀ of the passages a second of an atom at the upper landing, by Arrhenius's law with an assumed, and not calculated, attempt frequency of 10¹³ per second. It leaves out getting away on the far side, and the atom's leaving by easier ways.", "at_100_C": {"r²SCAN+rVV10": -25.0, "HSE06+rVV10": -26.4, "rev-vdW-DF2": -24.5, "RPBE": -23.5, "spread_in_decades": 3.0}, "at_400_C": {"r²SCAN+rVV10": -8.0, "HSE06+rVV10": -8.9, "rev-vdW-DF2": -7.8, "RPBE": -7.2, "spread_in_decades": 1.6}}, "landing_from_above": {"height_A": 1.64, "nearest_neighbours_A": {"C": [2.11, 2.11, 2.11]}, "guest_hirshfeld_moment_muB": 0.02, "guest_bader_charge_e": 1.4, "largest_move_of_a_sheet_atom_A": 0.51, "cell_moment_muB": {"r²SCAN+rVV10": 2.0, "HSE06+rVV10": 2.0, "rev-vdW-DF2": 2.0, "RPBE": 2.0}, "work_function_of_the_upper_face_eV": 3.64}, "top_of_the_path": {"height_A": -0.0, "nearest_neighbours_A": {"C": [1.84, 1.89, 1.9]}, "guest_hirshfeld_moment_muB": 0.12, "guest_bader_charge_e": 1.62, "largest_move_of_a_sheet_atom_A": 1.16, "cell_moment_muB": {"r²SCAN+rVV10": 2.0, "HSE06+rVV10": 2.0, "rev-vdW-DF2": 2.0, "RPBE": 2.0}, "work_function_of_the_upper_face_eV": 4.45, "energy_of_bending_the_sheet_alone_eV": 2.99}, "path": {"about": "From above to below, in r²SCAN+rVV10, without the finer mesh. Energies count from the landing from above, and the images' include the smearing's entropy.", "steps": [{"minimum_eV": 0.0, "height_A": 1.64, "nearest_neighbours_A": {"C": [2.11, 2.11, 2.11]}}, {"hop": "climbed", "top_eV": 2.82, "images_height_A": [1.64, 1.55, 1.16, -0.0, -1.06, -1.42, -1.6, -1.64], "images_eV": [0.0, 0.15, 0.65, 2.82, 1.12, 0.36, 0.09, 0.0], "images_cell_moment_muB": [2.0, 2.0, 2.0, 2.0, 2.0, 2.0, 2.0, 2.0]}, {"minimum_eV": 0.0, "height_A": -1.64, "nearest_neighbours_A": {"C": [2.11, 2.11, 2.11]}}], "crosses_this_far_from_the_axis_A": 0.2}, "structures": {"about": "Cartesian positions in Å, from r²SCAN+rVV10, of the guest and of 24 of the sheet's atoms about its way.", "cell": [[14.728, 0.0, 0.0], [-7.364, 12.755, 0.0], [0.0, 0.0, 14.0]], "empty": ["C 1.19 -0.51 0.00", "C -1.14 1.99 0.00", "C 0.15 1.29 0.00", "C -1.18 3.46 0.00", "C 1.15 -1.98 0.00", "C 2.40 -2.75 0.00", "C 2.46 0.05 0.00", "C 3.68 -0.68 0.00", "C 1.28 2.10 0.00", "C 2.53 1.46 0.00", "C 0.02 4.21 0.00", "C 1.25 3.53 0.00", "C 3.66 -2.09 0.00", "C 3.73 2.15 0.00", "C -3.73 -0.74 0.00", "C -3.72 -2.15 0.00", "C -2.50 -2.86 0.00", "C -2.50 -0.04 0.00", "C -1.37 -0.79 0.00", "C -3.65 2.10 0.00", "C -2.43 1.38 0.00", "C 0.00 -4.21 0.00", "C -1.28 -2.15 0.00", "C -0.02 -2.79 0.00"], "landing_from_above": ["Mg 0.00 0.00 1.89", "C 1.32 -0.76 0.42", "C -1.24 2.14 0.21", "C 0.00 1.52 0.42", "C -1.23 3.56 0.06", "C 1.24 -2.14 0.22", "C 2.46 -2.85 0.06", "C 2.48 0.00 0.21", "C 3.70 -0.71 0.06", "C 1.24 2.14 0.21", "C 2.47 1.42 0.16", "C 0.00 4.26 0.02", "C 1.23 3.56 0.06", "C 3.69 -2.13 0.02", "C 3.68 2.13 0.03", "C -3.70 -0.71 0.06", "C -3.69 -2.13 0.02", "C -2.46 -2.85 0.06", "C -2.48 0.00 0.22", "C -1.32 -0.76 0.43", "C -3.68 2.13 0.03", "C -2.47 1.42 0.16", "C 0.00 -4.25 0.03", "C -1.24 -2.14 0.22", "C 0.00 -2.85 0.17"], "top_of_the_path": ["Mg -0.21 -0.10 0.04", "C 1.41 -0.85 -0.59", "C -1.23 2.15 -0.10", "C -0.03 1.66 -0.63", "C -1.23 3.58 -0.04", "C 1.25 -2.14 -0.08", "C 2.48 -2.86 -0.03", "C 2.52 -0.03 -0.56", "C 3.73 -0.72 -0.33", "C 1.24 2.20 -0.58", "C 2.47 1.43 -0.60", "C 0.00 4.27 -0.17", "C 1.25 3.59 -0.34", "C 3.70 -2.13 -0.16", "C 3.69 2.13 -0.41", "C -3.73 -0.72 0.35", "C -3.72 -2.15 0.32", "C -2.49 -2.87 0.36", "C -2.52 -0.04 0.61", "C -1.47 -0.85 1.15", "C -3.67 2.11 0.19", "C -2.44 1.39 0.27", "C -0.01 -4.23 0.20", "C -1.29 -2.16 0.62", "C -0.01 -2.81 0.29"]}, "run_times": ["relaxation with r²SCAN+rVV10 in our DFT code (2 atoms): 4 s on 8 vCPUs (AMD EPYC).", "starting structures, relaxed by the learned potential PET-MAD-S 1.6 (71 atoms): 60 s on 4 vCPUs (AMD EPYC).", "r²SCAN+rVV10 relaxations in our DFT code, with searches for lower electronic states, 18 runs (71 to 72 atoms): 144 to 320 s each on 16 vCPUs (AMD EPYC).", "a search for resting places and paths, by the learned potential PET-MAD-S 1.6 (72 atoms): 718 s on 8 vCPUs (AMD EPYC).", "r²SCAN+rVV10 climbing elastic band in our DFT code, with a search for lower electronic states at its top (72 atoms): 978 s on 16 vCPUs (AMD EPYC).", "single points in our DFT code, with searches for lower electronic states, by r²SCAN+rVV10, rev-vdW-DF2, RPBE, 5 runs (1 to 72 atoms): 50 to 701 s each on 16 vCPUs (AMD EPYC, Intel Xeon 6975P-C).", "HSE06+rVV10 single point in our DFT code, started from r²SCAN+rVV10's, with searches for lower electronic states, 4 runs (1 to 72 atoms): 14 to 44 s each on one H200.", "single points in our DFT code, with searches for lower electronic states, by r²SCAN+rVV10 (71 atoms): 143 s on 16 vCPUs (Intel Xeon).", "r²SCAN+rVV10 relaxation of the solid metal in our DFT code (2 atoms): 16 s on 8 vCPUs (AMD EPYC)."]}